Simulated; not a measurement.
{"property": "energy of a planar fault", "host": "Pb", "host_structure": "fcc", "fault": "coherent twin boundary on (1 1 1)", "series": ["The coherent twin boundary on (1 1 1) in fcc crystals", "Planar faults in fcc Pb"], "definition": "The energy is the excess over the perfect crystal, for each unit of the fault's area.", "method": "r²SCAN, with plane waves and PAW, in a periodic cell of 12 atoms with no vacuum, and two boundaries in its 35 Å. The stacking defines the structure, so none was searched for. The atoms and the cell relaxed along the normal, keeping the threefold symmetry. The plane waves faded out smoothly about a cutoff of 330 eV, with Gaussian smearing of 0.2 eV, and energies are taken to zero width. The k-mesh was 31×31×4, shifted off Γ. The DFT code's search for lower electronic states ran on each final structure, and included magnetic ones. PBEsol, RPBE and LDA repeated it as single points on r²SCAN's structures, at 300, 300 and 300 eV. The structures were scaled by 0.988 for PBEsol, 1.022 for RPBE and 0.977 for LDA, which brings the pure host to that functional's own volume. There is no spin–orbit coupling, and no vibration or temperature. Neighbours are listed out to 4.31 Å, or to 1.22 times the nearest one's distance if that is more.", "known_errors": "Against measured intrinsic faults in eight fcc metals, three of them from compilations, the median error was 7% (11 mJ/m²) in r²SCAN, 9% in PBEsol and 21% in RPBE. Other stackings weren't checked, nor any hcp metal but Co. Cells half as long again moved 14 faults' energies by 1.2 mJ/m² (0.5%) on average, and at most by 9 (2.5%). A metal's expansion is an estimate, corrected by its leftover stress and a guessed stiffness, and can differ by 0.05 Å from its relaxed structure's.", "fault_energy_mJ_per_m2": {"r2SCAN": 25.4, "PBEsol": 21.9, "RPBE": 22.8, "LDA": 22.1}, "agreement": "The methods agree on the sign. They span 3.5, or 15% of their mean size.", "at_the_fault_r2SCAN": {"energy_for_each_cell_of_the_plane_meV": 17.1, "area_of_that_cell_ang2": 10.8, "expansion_along_the_normal_ang": 0.01, "before_relaxing_mJ_per_m2": 28.0, "layers_by_cubic_or_hexagonal_stacking": "ccchccccchcc", "nearest_inequivalent_atoms": [{"element": "Pb", "height_ang": -2.91, "stacking": "cubic", "neighbours_ang": "3 Pb at 3.506, 6 Pb at 3.532, 3 Pb at 3.551", "bader_charge_e": 0.0}, {"element": "Pb", "height_ang": 0.0, "stacking": "hexagonal", "neighbours_ang": "6 Pb at 3.532, 6 Pb at 3.551", "bader_charge_e": 0.0}]}, "perfect_crystal_r2SCAN": {"space_group": "Fm-3m (225)", "unstrained_cell_to_which_the_indices_refer": {"a_ang": 4.995, "b_ang": 4.995, "c_ang": 4.995, "alpha": 90.0, "beta": 90.0, "gamma": 90.0}, "bulk_modulus_at_fixed_shape_and_sites_GPa": 44, "atoms": [{"element": "Pb", "neighbours_ang": "12 Pb at 3.532", "bader_charge_e": 0.0}]}, "structure_r2SCAN": {"space_group": "P6_3/mmc (194)", "cell_ang": [[3.532, 0.0, 0.0], [1.766, 3.059, 0.0], [0.0, 0.0, 34.621]], "atoms_ang": ["Pb 0.000 0.000 -0.006", "Pb 3.532 2.039 2.891", "Pb 1.766 1.020 5.743", "Pb 0.000 0.000 8.649", "Pb 1.766 1.020 11.556", "Pb 3.532 2.039 14.407", "Pb 0.000 0.000 17.304", "Pb 1.766 1.020 20.202", "Pb 3.532 2.039 23.053", "Pb 0.000 0.000 25.960", "Pb 3.532 2.039 28.866", "Pb 1.766 1.020 31.718"]}, "run_times": ["r²SCAN relaxation of the perfect crystal, in the DFT code (1 atoms): 9 s on 8 vCPUs (AMD EPYC).", "r²SCAN relaxation of a fault, with single points of it and of the perfect crystal, in the DFT code (12 atoms): 259 s on 16 vCPUs (AMD EPYC 9755).", "PBEsol search for the perfect crystal's volume, in the DFT code (1 atoms): 9 s on 8 vCPUs (Intel Xeon).", "PBEsol single points on r²SCAN's structures, in the DFT code (12 atoms): 106 s on 16 vCPUs (AMD EPYC 9755).", "RPBE search for the perfect crystal's volume, in the DFT code (1 atoms): 13 s on 8 vCPUs (Intel Xeon).", "RPBE single points on r²SCAN's structures, in the DFT code (12 atoms): 149 s on 16 vCPUs (Intel Xeon Platinum 8488C).", "LDA search for the perfect crystal's volume, in the DFT code (1 atoms): 8 s on 8 vCPUs (Intel Xeon).", "LDA single points on r²SCAN's structures, in the DFT code (12 atoms): 94 s on 16 vCPUs (AMD EPYC 9755)."]}